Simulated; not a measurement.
{"formula": "PtS", "space_group": "P4_2/mmc", "property": "surface energy and band edges", "of": {"face": "(0 0 1)", "termination": "half a plane of Pt, with S at 1.53 Å beneath it as cut"}, "method": {"name": "r²SCAN on a slab, with HSE06 for the band edges that are marked so", "program": "dft", "known_error": "In our tests on ten faces, ionisation energies were on average 0.4 eV off in HSE06 and 0.8 in r²SCAN, and up to 1.1 and 1.7 too low (MgO), and seven faces' affinities 0.3 and 0.4 eV off on average, and up to 0.9 and 1.2; the surface energy is untested."}, "notes": ["The band edges given are the crystal's own.", "The surface stress is rough: in our test on one face of a metal, it went from 0.8 to 1.9 N/m with the mesh and the thickness.", "The cut leaves half of one plane on each side, and a face that ends in a whole plane can have very different values.", "The cut breaks 16.4 Pt–S (2.32 Å) bonds per nm², for the two new faces together.", "The slab is bare and stoichiometric. A learned potential (PET-OMat) chose its cut and starting positions, from which r²SCAN relaxed it, with its middle held. A reconstruction may have been missed.", "The values leave out spin–orbit coupling."], "caution": "Some of these results are doubtful; see the notes after them.", "values": {"surface_energy_J_per_m2": 1.26, "ionisation_energy_eV": 5.95, "electron_affinity_eV": 5.16, "ionisation_energy_hse06_eV": 6.48, "electron_affinity_hse06_eV": 4.82, "work_function_eV": 5.64, "gap_at_face_eV": 0.0, "tensile_surface_stress_averaged_over_directions_N_per_m": -1.8, "outer_atoms_move_out_from_slab_middle_A": {"Pt": -1.8}}, "structure": {"cell": {"a": 3.495, "c": 6.112}, "sites": [["Pt", "2c", 0, 0.5, 0], ["S", "2e", 0, 0, 0.25]], "relaxed_in": "r²SCAN", "starting_structure": "a measured one from the Crystallography Open Database", "slab": {"atoms": 32, "thickness_A": 24.4, "surface_cell": {"a": 3.5, "b": 6.99, "gamma": 90.0}}}, "ground_state": {"method": "r²SCAN", "program": "dft", "energy_above_hull_meV_per_atom": 0, "magnetic_order": "none"}, "notes_on_the_results": {"notes": ["Relaxing moves Pt atoms by up to 1.9 Å, so the values are of a face that has rearranged, and may no longer end as it was cut.", "The face has states of its own at the Fermi level. Moments or a larger reconstruction could open a gap and lower the energy.", "HSE06 was run on a mesh that is coarse for a slab with no gap, so its band edges are less sure.", "The remaining notes are on the crystal's structure and ground state.", "Learned potentials relaxed some other structures of this formula and put them higher, and DFT didn't calculate them, so one may still be lower.", "At its size, the gap in r²SCAN is typically 20 to 40% too narrow, by our tests, and can be under half the real one."]}, "run_times": {"this_property": ["The learned potential PET-OMat, first guess at the structure, which DFT may not use (4 atoms): 10 s on 4 vCPUs (AMD EPYC).", "The learned potential PET-OMat, screening and relaxations of candidate slabs, 3 runs (at most 128 atoms): from 38 s (1 face) to 2.8 min (12 faces) on 16 vCPUs (AMD EPYC), summing to 4.1 min.", "r²SCAN relaxation in a fixed cell, 7 runs (cell with vacuum): from 58 s (28 atoms, 28 k-points, 3 steps) to 5.8 min (32 atoms, 66 k-points, 4 steps) on 16 vCPUs, summing to 17 min.", "r²SCAN single point, 6 runs: from 8 s (4 atoms, 432 k-points) to 57 s (24 atoms, 18 k-points, cell with vacuum) on 4 vCPUs, summing to 3.1 min.", "r²SCAN single point, 6 runs: from 10 s (8 atoms, 1,408 k-points) to 1.9 min (32 atoms, 128 k-points, cell with vacuum) on 16 vCPUs (AMD EPYC), summing to 5.0 min.", "r²SCAN single point with band energies, 2 runs (cell with vacuum): 35 s (28 atoms, 36 k-points, bands at 28 k-points) and 3.0 min (48 atoms, 27 k-points, bands at 23 k-points) on 16 vCPUs.", "r²SCAN single point with band energies, 2 runs (4 atoms, bands at 1 k-point): 3 s (216 k-points) and 4 s (405 k-points) on 4 vCPUs (AMD EPYC).", "HSE06 single point with band energies (4 atoms, 216 k-points, bands at 2 k-points): 12 s on 16 vCPUs (AMD EPYC).", "HSE06 single point, 3 runs (cell with vacuum): from 2.3 min (20 atoms, 15 k-points) to 5.6 min (24 atoms, 18 k-points) on 16 vCPUs (AMD EPYC), summing to 13 min.", "Together these used 12 vCPU-hours.", "These runs were for 3 cuts of its faces together."]}}